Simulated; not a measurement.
{"formula": "Cu2Mg7O9", "space_group": "P-1", "property": "altermagnetism and spin splitting", "method": {"name": "r²SCAN", "program": "dft", "known_error": "Its classing of a given order agreed with a second analysis for all 137 antiferromagnets in our tests, so it is as sure as the calculated order and structure."}, "notes": ["These values belong to the calculated collinear order, which may well not be the real one, and another order would have others.", "The remaining notes are on the crystal's structure and ground state.", "r²SCAN can choose the wrong magnetic order, or give one to a crystal that really has none."], "caution": "The crystal's structure or ground state is in some doubt; see the notes after the results.", "structure": {"cell": {"a": 3.015, "b": 7.309, "c": 7.769, "alpha": 90.78, "beta": 98.83, "gamma": 93.35}, "sites": [["Cu", "2i", 0.1089, 0.6661, 0.2222], ["Mg", "1a", 0, 0, 0], ["Mg", "2i", 0.2341, 0.3334, 0.4474], ["Mg", "2i", 0.337, 0.0022, 0.6701], ["Mg", "2i", 0.4321, 0.6674, 0.8875], ["O", "1c", 0, 0.5, 0], ["O", "2i", 0.122, 0.1654, 0.2243], ["O", "2i", 0.2166, 0.8338, 0.442], ["O", "2i", 0.2824, 0.5081, 0.6632], ["O", "2i", 0.4987, 0.838, 0.1052]], "relaxed_in": "r²SCAN", "starting_structure": "a calculated one from the Alexandria database"}, "values": {"is_altermagnet": false, "largest_spin_moment_within_a_sphere_μB": 0.63}, "ground_state": {"method": "r²SCAN", "program": "dft", "energy_above_hull_meV_per_atom": 47, "magnetic_order": "antiferromagnetic"}, "notes_on_the_results": {"notes": ["In the calculated order, spins are parallel out to 3.01 Å, and opposed in all of the Cu–Cu pairs at 4.14 Å and in all at 5.09 Å. The real crystal's pattern can be another.", "It isn't an altermagnet, since an inversion takes one spin's atoms to the other's, which makes the two spins' bands the same at every k-point. None of the orders that were searched is one.", "The remaining notes are on the crystal's structure and ground state.", "The crystal's relaxation began in space group C2/m with 18 atoms in the primitive cell, and didn't keep that symmetry.", "Against the structure on which the magnetic orders were first compared, the lowest one's relaxation strains the crystal by up to 4.7% and shifts atoms by up to 0.16 Å.", "Without a U, the gap in r²SCAN of a compound with moments on an open d shell can be several times too narrow."]}}